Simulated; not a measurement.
{"formula": "Rb2KSbF6", "space_group": "R3", "property": "refractive index and optical absorption", "method": {"name": "r²SCAN by independent particles, moved to HSE06's gap, without excitons, local fields, phonons or spin–orbit coupling", "program": "dft", "known_error": "In our tests on 54 crystals with direct gaps over 1.2 eV, it missed the refractive index measured below the gap by 3% on average, while Abbe numbers were about a quarter too high, and absorption near the edge was often only half the measured."}, "notes": ["The onsets rest on HSE06's gap, which is too narrow in such halides, and leave out excitons, which lower a real edge and so take back part of that error. In our tests on five, that gap lay from 1.5 eV under the measured edge of absorption to 0.3 above it.", "Coordinates of k are in the reciprocal axes of the conventional cell.", "The remaining notes are on the crystal's structure and ground state.", "The gap of a halide in r²SCAN is typically 25 to 35% too narrow, by our tests."], "values": {"refractive_index_at_long_wavelengths": 1.53, "electronic_permittivity": 2.33, "refractive_index_at_589_nm": 1.54, "refractive_index_at_589_nm_by_polarisation": {"across c": 1.55, "along c": 1.53}, "birefringence_at_long_wavelengths": 0.022, "birefringence_at_589_nm": 0.024, "abbe_number": 41, "onset_of_direct_absorption_at_1_per_μm_eV": 5.92, "onset_above_band_gap_eV": 0.02, "onset_of_direct_absorption_at_10_per_μm_eV": 5.95, "direct_absorption_at_589_nm_per_μm": 0, "efficiency_of_an_ideal_solar_cell_0.5_μm_thick_by_direct_absorption_percent": 0.0}, "structure": {"cell": {"a": 6.723, "c": 15.042}, "sites": [["Rb", "3a", 0, 0, 0], ["Rb", "3a", 0, 0, 0.4954], ["K", "3a", 0, 0, 0.2451], ["Sb", "3a", 0, 0, 0.7498], ["F", "9b", 0.0789, 0.3583, 0.7976], ["F", "9b", 0.1368, 0.7266, 0.3273]], "relaxed_in": "r²SCAN", "starting_structure": "a calculated one from the Alexandria database"}, "ground_state": {"method": "r²SCAN", "program": "dft", "energy_above_hull_meV_per_atom": 53, "magnetic_order": "none"}, "notes_on_the_results": {"notes": ["Every transition is moved up by 0.86 eV, which makes the least direct gap 5.92 eV, as in HSE06. That is also its band gap, to within 0.02 eV.", "The transition across r²SCAN's least direct gap, at the zone-boundary point k = (0, 0, 1.5), is allowed: its Kane energy 2|p|²/m is 1.42 eV, as a mean over polarisations (0.00 across c and 4.2 along c).", "Up to 13 eV, the mean ε₂, smoothed by 0.1 eV, has 6 peaks, of which the lowest in energy and the most prominent are 3.0 at 6.1 eV, 3.4 at 6.8 eV, 2.4 at 9.8 eV and 1.5 at 11.7 eV.", "Spin–orbit coupling, which is left out, narrows the band gap by 0.06 eV, but hardly changes the least direct one."]}, "run_times": {"this_property": ["HSE06 single point with band energies (10 atoms, 3×3×3 k-mesh, bands at 6 k-points): 17 s on 16 vCPUs (Intel Xeon).", "r²SCAN single point with independent-particle optics (10 atoms, 98 k-points, 81 bands, k·p interpolation between the k-points): 40 s on 4 vCPUs (Intel Xeon).", "r²SCAN single point with independent-particle optics (10 atoms, 98 k-points, 1 k-point for the optics, 23 empty bands): 19 s on 4 vCPUs (Intel Xeon).", "Together these used 8.5 vCPU-minutes."]}}